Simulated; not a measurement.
{"formula": "C6H6O5S", "space_group": "P2_1/c", "property": "electric field gradients and quadrupole couplings", "method": {"name": "r²SCAN+rVV10", "program": "dft", "known_error": "In our tests on 74 crystals, 83 quadrupole couplings of various elements lay typically 10% from the measured ones, and within 25% four times in five, though small ones can be far off."}, "notes": ["The gradients are for atoms at rest. Vzz is the tensor's principal value of largest size. A coupling is the size of eQVzz/h, for the isotope's tabulated quadrupole moment Q (Stone, IAEA, INDC(NDS)-0833, 2021). A site's number counts its element's sites in the structure's order.", "Our tests had no ²H. Where water or a CH₃, NH₃ or NH₄ group turns, a measured coupling is an average, and can be far smaller.", "The remaining notes are on the crystal's structure and ground state.", "In a crystal of molecules, the gap in r²SCAN+rVV10 was typically 35 to 45% narrower than by G₀W₀ in our tests."], "caution": "Some of these results are doubtful; see the notes after them.", "values": {"sites": {"C1": {"Vzz_1e21_V_per_m2": 3.42, "asymmetry": 0.83}, "C2": {"Vzz_1e21_V_per_m2": 2.85, "asymmetry": 0.49}, "C3": {"Vzz_1e21_V_per_m2": -3.24, "asymmetry": 0.56}, "C4": {"Vzz_1e21_V_per_m2": -3.08, "asymmetry": 0.77}, "C5": {"Vzz_1e21_V_per_m2": 3.78, "asymmetry": 0.71}, "C6": {"Vzz_1e21_V_per_m2": 2.48, "asymmetry": 0.68}, "H1": {"Vzz_1e21_V_per_m2": 2.24, "asymmetry": 0.17, "isotope": "2H", "quadrupole_coupling_size_MHz": 0.155, "highest_NQR_line_MHz": 0.123}, "H2": {"Vzz_1e21_V_per_m2": 2.73, "asymmetry": 0.12, "isotope": "2H", "quadrupole_coupling_size_MHz": 0.189, "highest_NQR_line_MHz": 0.147}, "H3": {"Vzz_1e21_V_per_m2": 2.68, "asymmetry": 0.03, "isotope": "2H", "quadrupole_coupling_size_MHz": 0.185, "highest_NQR_line_MHz": 0.14}, "H4": {"Vzz_1e21_V_per_m2": 2.73, "asymmetry": 0.04, "isotope": "2H", "quadrupole_coupling_size_MHz": 0.188, "highest_NQR_line_MHz": 0.143}, "H5": {"Vzz_1e21_V_per_m2": 2.78, "asymmetry": 0.05, "isotope": "2H", "quadrupole_coupling_size_MHz": 0.192, "highest_NQR_line_MHz": 0.146}, "H6": {"Vzz_1e21_V_per_m2": 2.81, "asymmetry": 0.05, "isotope": "2H", "quadrupole_coupling_size_MHz": 0.194, "highest_NQR_line_MHz": 0.148}, "O1": {"Vzz_1e21_V_per_m2": 12.5, "asymmetry": 0.28, "Vzz_axis": "at 46° to the line to its nearest atom, an H", "isotope": "17O", "quadrupole_coupling_size_MHz": 7.74, "highest_NQR_line_MHz": 2.29}, "O2": {"Vzz_1e21_V_per_m2": 16.0, "asymmetry": 0.2, "Vzz_axis": "towards a neighbouring S", "isotope": "17O", "quadrupole_coupling_size_MHz": 9.89, "highest_NQR_line_MHz": 2.95}, "O3": {"Vzz_1e21_V_per_m2": -13.9, "asymmetry": 0.12, "Vzz_axis": "at 89° to its shortest bond (to C)", "isotope": "17O", "quadrupole_coupling_size_MHz": 8.63, "highest_NQR_line_MHz": 2.58}, "O4": {"Vzz_1e21_V_per_m2": 12.1, "asymmetry": 0.24, "Vzz_axis": "at 47° to the line to its nearest atom, an H", "isotope": "17O", "quadrupole_coupling_size_MHz": 7.47, "highest_NQR_line_MHz": 2.22}, "O5": {"Vzz_1e21_V_per_m2": -13.5, "asymmetry": 0.39, "Vzz_axis": "at 89° to its shortest bond (to C)", "isotope": "17O", "quadrupole_coupling_size_MHz": 8.39, "highest_NQR_line_MHz": 2.45}, "S": {"Vzz_1e21_V_per_m2": -18.6, "asymmetry": 0.33, "isotope": "33S", "quadrupole_coupling_size_MHz": 31.1, "highest_NQR_line_MHz": 15.9}}}, "structure": {"cell": {"a": 5.626, "b": 17.635, "c": 9.3, "beta": 126.53}, "sites": [["C", "4e", 0.0266, 0.0278, 0.2733], ["C", "4e", 0.2073, 0.0072, 0.7231], ["C", "4e", 0.2622, 0.0812, 0.7521], ["C", "4e", 0.2752, 0.1402, 0.0155], ["C", "4e", 0.397, 0.6953, 0.188], ["C", "4e", 0.4377, 0.199, 0.1167], ["H", "4e", 0.1008, 0.7434, -0.0308], ["H", "4e", 0.2717, 0.1149, 0.3471], ["H", "4e", 0.2501, 0.0875, 0.0658], ["H", "4e", 0.3292, 0.5278, 0.1916], ["H", "4e", 0.4287, 0.1101, 0.7479], ["H", "4e", 0.4483, 0.2509, 0.0581], ["O", "4e", 0.0987, 0.0969, 0.3425], ["O", "4e", 0.115, 0.2224, 0.7353], ["O", "4e", 0.1417, 0.5048, 0.7129], ["O", "4e", 0.2222, 0.7534, 0.1028], ["O", "4e", 0.4165, 0.6424, 0.1087], ["S", "4e", 0.0485, 0.1466, 0.7797]], "relaxed_in": "r²SCAN+rVV10", "starting_structure": "a measured one from the Crystallography Open Database"}, "ground_state": {"method": "r²SCAN+rVV10", "program": "dft", "energy_above_hull_meV_per_atom": 269, "magnetic_order": "none"}, "notes_on_the_results": {"notes": ["By Löwdin's projections, O2's p orbital along the axis of Vzz holds 1.37 electrons, and the two across it 1.80 each on average; O3's p orbital along the axis of Vzz holds 1.81 electrons, and the two across it 1.48 each on average; O5's p orbital along the axis of Vzz holds 1.82 electrons, and the two across it 1.49 each on average. These counts move charge from anions to cations, so they compare only between sites with like neighbours, and to about 0.03 electron. In our tests such counts followed large changes of a gradient, but not always those of about 10%.", "Where the asymmetry is near 1, Vzz's sign and axis say little.", "The remaining notes are on the crystal's structure and ground state.", "Its volume ends 6% smaller than in the measured structure from which it began. The calculation leaves out thermal and zero-point expansion."]}, "run_times": {"this_property": ["r²SCAN+rVV10 single point with electric field gradients (72 atoms, 64 k-points): 36 s on 16 vCPUs (Intel Xeon).", "r²SCAN+rVV10 single point (72 atoms, 64 k-points): 92 s on 16 vCPUs (Intel Xeon).", "Together these used 34 vCPU-minutes."]}}